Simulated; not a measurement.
{"formula": "InTaF6", "space_group": "R-3m", "property": "phonon spectrum", "method": {"name": "harmonic phonons by finite displacements in r²SCAN", "program": "Our DFT code for the forces and phonopy 4.13 for the interpolation, with our own scripts for the force constants and sums", "known_error": "In our tests of r²SCAN, 11 of 136 crystals with a measured structure had an imaginary mode, and in 7 crystals whose lowest mode was at 20i to 73i cm⁻¹, VASP's lay within 9 cm⁻¹ of it."}, "notes": ["The force constants are from frozen waves at 6 distinct wavevectors, on a superlattice that is at least 13 Å across.", "The LO–TO splitting is from Born charges and ε∞ found by perturbation theory in our DFT code with r²SCAN.", "The zone's boundary is listed only where a wave doubles the cell.", "The dispersion's lines are in the reciprocal axes of the conventional cell, and run from Γ up to the wave that doubles the primitive cell. A point with * is interpolated, which is least sure for the lowest branches, and can make a real mode imaginary. At ζ = 0 the longitudinal modes have their shift for that direction.", "A negative frequency is an imaginary one.", "Wavevectors q are in the reciprocal axes of the conventional cell.", "The values leave out spin–orbit coupling.", "The remaining notes are on the crystal's structure and ground state.", "The gap of a halide in r²SCAN is typically 25 to 35% too narrow, by our tests.", "With spin–orbit coupling a gap in r²SCAN is usually too narrow, so it needn't be nearer the real one than the gap without."], "caution": "Some of these results are doubtful; see the notes after them.", "values": {"has_imaginary_modes": true, "most_imaginary_frequency_cm-1": -45, "most_imaginary_at": "Γ", "highest_frequency_cm-1": 686, "optical_frequencies_at_gamma_cm-1": [-45, -11, -11, 48, 60, 60, 123, 123, 159, 195, 195, 207, 261, 276, 276, 549, 556, 556, 572, 572, 684], "frequencies_at_zone_boundary_cm-1": {"q = (1/2, 0, 1/2)": [-30, 26, 35, 35, 38, 42, 58, 60, 74, 126, 135, 144, 193, 211, 239, 256, 265, 278, 555, 556, 567, 571, 640, 682], "q = (0, 0, 3/2)": [-12, -12, 28, 48, 48, 51, 57, 57, 92, 112, 127, 127, 233, 233, 237, 259, 260, 260, 557, 557, 576, 576, 578, 681], "q = (0, 1/2, 1)": [-9, 11, 15, 21, 37, 42, 55, 58, 88, 114, 126, 133, 199, 217, 236, 257, 272, 277, 545, 567, 568, 573, 595, 682]}, "dispersion_cm-1": {"(ζ, 0, 0)": {"ζ = 0": [-45, -11, 0, 0, 0, 48, 60, 60, 81, 123, 125, 159, 195, 207, 226, 261, 276, 276, 549, 556, 572, 572, 641, 684], "ζ = 3/8*": [-12, -10, -8, 27, 37, 48, 52, 52, 61, 127, 131, 144, 198, 209, 228, 264, 270, 277, 551, 552, 568, 573, 628, 683], "ζ = 3/4*": [-28, -4, 23, 26, 32, 45, 48, 55, 70, 124, 130, 135, 209, 212, 230, 263, 271, 272, 551, 563, 565, 573, 599, 681], "ζ = 9/8*": [-24, -20, 18, 26, 27, 42, 51, 56, 66, 127, 129, 133, 212, 216, 227, 263, 270, 273, 553, 562, 571, 571, 592, 680], "ζ = 3/2": [-9, 11, 15, 21, 37, 42, 55, 58, 88, 114, 126, 133, 199, 217, 236, 257, 272, 277, 545, 567, 568, 573, 595, 682]}, "(ζ, ζ, 0)": {"ζ = 0": [-45, -11, 0, 0, 0, 48, 60, 60, 81, 123, 125, 159, 195, 207, 226, 261, 276, 276, 549, 556, 572, 572, 641, 684], "ζ = 1/6*": [-19, -10, -7, 22, 24, 47, 51, 55, 69, 125, 130, 149, 196, 208, 227, 263, 271, 277, 549, 553, 570, 572, 633, 683], "ζ = 1/4*": [-22, -5, 13, 29, 35, 51, 53, 54, 61, 126, 131, 141, 197, 211, 229, 265, 267, 277, 549, 553, 569, 571, 624, 682], "ζ = 1/3*": [-28, 8, 22, 34, 35, 41, 50, 63, 71, 125, 127, 136, 197, 214, 232, 262, 268, 277, 547, 558, 569, 571, 611, 682], "ζ = 1/2": [-9, 11, 15, 21, 37, 42, 55, 58, 88, 114, 126, 133, 199, 217, 236, 257, 272, 277, 545, 567, 568, 573, 595, 682]}, "(0, 0, ζ)": {"ζ = 0": [-45, -11, -11, 0, 0, 0, 60, 60, 84, 123, 123, 159, 195, 195, 243, 261, 276, 276, 556, 556, 572, 572, 630, 684], "ζ = 3/8*": [-33, 14, 14, 26, 26, 31, 55, 55, 73, 128, 128, 155, 200, 200, 237, 263, 273, 273, 562, 562, 573, 573, 625, 686], "ζ = 3/4": [-26, -26, 21, 21, 30, 38, 51, 59, 59, 131, 131, 144, 212, 212, 216, 270, 270, 271, 564, 564, 570, 570, 606, 683], "ζ = 9/8*": [-19, -19, 19, 32, 32, 43, 53, 53, 73, 127, 128, 128, 217, 225, 225, 264, 264, 271, 556, 556, 573, 573, 585, 680], "ζ = 3/2": [-12, -12, 28, 48, 48, 51, 57, 57, 92, 112, 127, 127, 233, 233, 237, 259, 260, 260, 557, 557, 576, 576, 578, 681]}}, "density_of_states": {"bin_width_cm-1": 40, "percent_of_modes": [14, 17, 2, 12, 2, 11, 13, 0, 0, 0, 0, 0, 0, 6, 12, 3, 0, 4], "percent_imaginary": 4.9}, "mean_frequency_cm-1": null, "zero_point_energy_meV_per_atom": null, "vibrational_entropy_J_per_K_mol_atoms": null, "isochoric_heat_capacity_J_per_K_mol_atoms": null}, "structure": {"cell": {"a": 7.703, "c": 7.903}, "sites": [["In", "3a", 0, 0, 0], ["Ta", "3b", 0, 0, 0.5], ["F", "18h", 0.1157, 0.8843, 0.6419]], "relaxed_in": "r²SCAN", "starting_structure": "a calculated one from the Alexandria database"}, "ground_state": {"method": "r²SCAN", "program": "our DFT code", "energy_above_hull_meV_per_atom": 6, "magnetic_order": "none"}, "notes_on_the_results": {"notes": ["There are imaginary modes at 5 of the 6 wavevectors that were calculated. The lowest calculated mode is 45i cm⁻¹ at Γ. It has 100% of its kinetic energy on F, and moves the atoms mostly perpendicular to c. F moves furthest. So the crystal would distort at 0 K, unless zero-point motion prevents it. Heat can make such a structure stable, which harmonic phonons can't show.", "The optical frequencies at Γ are without the shift of the longitudinal modes, which takes none above the highest.", "The sums over the modes don't count as values, since they need every mode to be real. With every imaginary mode, which is 4.9% of all, taken as a real one of the same size, the sums over the zone give a mean frequency of 240 cm⁻¹, a zero-point energy of 44.6 meV per atom, and at 298 K an entropy of 38.2 and a heat capacity of 21.2 J/(K·mol of atoms). The lowest gap in the spectrum runs from 159 to 193 cm⁻¹.", "The remaining notes are on the crystal's structure and ground state.", "The crystal lies 6 meV per atom above another structure of this formula, one built by analogy with a form of InTaCl₆, in space group P1."]}, "run_times": {"this_property": ["Our DFT code, r²SCAN single point, 28 runs: from 11 s (8 atoms, 128 k-points) to 37 s (16 atoms, 4×4×4 k-mesh) on 4 vCPUs (Intel Xeon), summing to 12 min.", "Our DFT code, r²SCAN single point, 11 runs (32 atoms, 32 k-points): 12 to 29 s each on 16 vCPUs, summing to 4.0 min.", "Our DFT code, r²SCAN DFPT permittivity and Born charges with their ground state (8 atoms, 80 k-points, further k-points of its own for the field's response): 21 s on 4 vCPUs (Intel Xeon).", "phonopy, phonon spectrum and thermal properties from given force constants (8 atoms): 2 s on 4 vCPUs (AMD EPYC).", "phonopy, phonon density of states from given force constants (8 atoms): 2 s on 4 vCPUs (AMD EPYC).", "phonopy, phonon dispersion from given force constants (8 atoms): 2 s on 4 vCPUs (AMD EPYC).", "Together these used 1.9 vCPU-hours."]}}